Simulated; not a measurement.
{"formula": "C7H13Cl3HgN2", "space_group": "Cc", "property": "relaxed structure and formation energy", "method": {"name": "r²SCAN+rVV10", "program": "dft", "known_error": "On molecular and organic crystals with hydrogen in our tests, none with a Hubbard U, it put 14 formation energies 0.1 eV per atom below their measured enthalpies, and made volumes 5% too small, on average. Its competing phases and elements may have used any of our builds. Put on one zero, their energies agreed within 0.13 meV per atom in nine of ten, but about one magnetic run in fifty ended in another state."}, "notes": ["The values with spin–orbit coupling rest on a further run, with no atom moved. All the others leave it out.", "The hull is built from a list of measured and predicted phases of these elements, in the same method. Most of those were relaxed by a learned potential and then loosely by DFT, which in a few left the potential's cell as it was.", "The formation energy leaves out zero-point energy, which matters with so much hydrogen.", "An organic compound can lie far above the hull and still keep, since its bonds change only over high barriers.", "The groups are judged by their atoms' distances, and leave out bonds to metals.", "A label such as N1 counts that element's sites, in the structure's order.", "Our list of phases has no other structure of this formula, so none was compared.", "The gap in r²SCAN+rVV10 is typically 20 to 30% too narrow, by our tests."], "structure": {"cell": {"a": 16.46, "b": 10.576, "c": 7.331, "beta": 108.63}, "sites": [["N", "4a", 0, 0.1348, 0], ["N", "4a", 0.1068, 0.2012, 0.9151], ["H", "4a", 0.0216, 0.3341, 0.9807], ["H", "4a", 0.0193, 0.0643, 0.4797], ["H", "4a", 0.0953, 0.2695, 0.5598], ["H", "4a", 0.1587, 0.0204, 0.8754], ["H", "4a", 0.1429, 0.3828, 0.8777], ["H", "4a", 0.1885, 0.174, 0.6381], ["H", "4a", 0.1858, 0.4632, 0.6055], ["H", "4a", 0.2108, 0.3576, 0.4442], ["H", "4a", 0.2293, 0.2746, 0.9609], ["H", "4a", 0.2797, 0.3698, 0.6853], ["H", "4a", 0.3663, 0.3651, 0.4052], ["H", "4a", 0.4157, 0.2786, 0.6205], ["H", "4a", 0.4161, 0.4473, 0.6253], ["Hg", "4a", 0.3849, 0.0729, -0.0088], ["C", "4a", 0.0402, 0.2376, 0.9682], ["C", "4a", 0.0414, 0.0295, 0.9631], ["C", "4a", 0.109, 0.0712, 0.9109], ["C", "4a", 0.1621, 0.2671, 0.6531], ["C", "4a", 0.1646, 0.2874, 0.8604], ["C", "4a", 0.2129, 0.3704, 0.5933], ["C", "4a", 0.419, 0.3641, 0.5407], ["Cl", "4a", 0.2878, 0.0886, 0.3131], ["Cl", "4a", 0.4026, 0.2972, 0.0384], ["Cl", "4a", 0.497, 0.0449, 0.7758]], "relaxed_in": "r²SCAN+rVV10", "before_relaxation": {"source": "a measured one from the Crystallography Open Database", "space_group": "Cc", "cell": {"a": 16.831, "b": 10.75, "c": 7.466, "beta": 105.97}, "sites": [["N", "4a", 0, 0.1372, 0], ["N", "4a", 0.1107, 0.201, 0.928], ["H", "4a", 0.0243, 0.3151, 0.9742], ["H", "4a", 0.0284, 0.0485, 0.4945], ["H", "4a", 0.1041, 0.2879, 0.6127], ["H", "4a", 0.1519, 0.0161, 0.9236], ["H", "4a", 0.1623, 0.3644, 0.9235], ["H", "4a", 0.1772, 0.1926, 0.648], ["H", "4a", 0.1903, 0.4492, 0.6256], ["H", "4a", 0.2115, 0.3509, 0.4905], ["H", "4a", 0.2254, 0.2533, 0.9554], ["H", "4a", 0.2681, 0.3634, 0.6951], ["H", "4a", 0.3811, 0.4114, 0.4506], ["H", "4a", 0.4001, 0.2792, 0.5407], ["H", "4a", 0.4263, 0.3986, 0.6634], ["Hg", "4a", 0.3946, 0.0698, 0.0132], ["C", "4a", 0.0413, 0.233, 0.969], ["C", "4a", 0.0438, 0.033, 0.981], ["C", "4a", 0.1107, 0.069, 0.941], ["C", "4a", 0.162, 0.275, 0.68], ["C", "4a", 0.1703, 0.28, 0.887], ["C", "4a", 0.212, 0.368, 0.617], ["C", "4a", 0.4199, 0.363, 0.542], ["Cl", "4a", 0.2939, 0.0675, 0.3278], ["Cl", "4a", 0.405, 0.2904, 0.0446], ["Cl", "4a", 0.4981, 0.0427, 0.7693]]}}, "values": {"formation_energy_eV_per_atom": -0.275, "energy_above_hull_meV_per_atom": 170, "cohesive_energy_eV_per_atom": 4.07, "band_gap_eV": 3.6, "gap_is_direct": false, "least_direct_gap_eV": 3.61, "density_g_per_cm3": 2.37, "volume_Å3_per_atom": 11.63, "magnetic_order": "none", "formation_energy_with_spin_orbit_eV_per_atom": -0.274, "band_gap_with_spin_orbit_eV": 3.59, "least_direct_gap_with_spin_orbit_eV": 3.61, "covalent_groups_of_non_metals_per_formula_unit": {"C7H13N2": 1}, "dimensions_of_bonding": 1, "is_polar": true, "nearest_neighbours_Å": {"H–C": 1.08, "N–C": 1.33, "Hg–Cl": 2.4}, "neighbours": {"N1 and N2": "3 C at 1.33 to 1.46 Å", "H1, H2, H3, H4, H5, H6, H7, H8, H9, H10, H11, H12 and H13": "1 C at 1.08 to 1.10 Å", "Hg": "4 Cl at 2.40 to 2.80 Å [HgCl₄, with angles of 89 to 144°; 1 more Cl at 3.25 Å]", "C1": "1 H at 1.08 Å and 2 N at 1.33 Å (N–C–N 108°)", "C2 and C3": "1 H at 1.08 Å, 1 C at 1.36 Å and 1 N at 1.38 Å (C–C–N 107°)", "C4": "2 H at 1.09 and 1.10 Å (108° apart) and 2 C at 1.52 Å (C–C–C 110°)", "C5": "2 H at 1.09 Å (109° apart), 1 N at 1.46 Å and 1 C at 1.52 Å (N–C–C 112°)", "C6": "3 H at 1.09 Å and 1 C at 1.52 Å", "C7": "3 H at 1.09 Å and 1 N at 1.46 Å", "Cl1 and Cl2": "1 Hg at 2.40 to 2.42 Å", "Cl3": "2 Hg at 2.62 and 2.80 Å (94° apart)"}, "shortest_distances_of_other_pairs_Å": {"Hg–Hg": 3.98}, "lowest_mixture_of_other_formulas": [{"formula": "NH4Cl", "space_group": "P-43m", "share_of_atoms": 0.462, "formation_energy_eV_per_atom": -0.706, "structure_is_from": "the Materials Project"}, {"formula": "CH4", "space_group": "I-43m", "share_of_atoms": 0.24, "formation_energy_eV_per_atom": -0.258, "structure_is_from": "the Materials Project"}, {"formula": "C", "share_of_atoms": 0.221}, {"formula": "HgCl", "space_group": "I4/mmm", "share_of_atoms": 0.077, "formation_energy_eV_per_atom": -0.738, "structure_is_from": "the Materials Project"}], "energy_above_that_mixture_meV_per_atom": 170}, "measured": ["Measured at an unlisted temperature: a = 16.831 Å, b = 10.750 Å, c = 7.466 Å and β = 105.97° (Inorganic Chemistry, 2012; COD 4327745). The relaxed volume is 6.9% smaller. In the measured cell, the relaxed fractional coordinates put every atom but H within 0.24 Å of its measured place, and every H within 0.68 Å. A measured place of H is often rough, above all where it was found with X-rays, which hardly see H and put it too near the atom that it is bonded to."], "notes_on_the_results": {"notes": ["DFT reaches this structure both by itself and after a learned potential has taken the relaxation's first steps. No distortion of lower symmetry was looked for, except any that an order of spins or orbitals brings, so the crystal may be unstable against one.", "Its volume ends 7% smaller than in the measured structure from which it began. The calculation leaves out thermal and zero-point expansion.", "Through its 4 Cl, Hg shares corners with 2 Hg (Hg–Cl–Hg 94°). That count leaves out N and C.", "The strongest bonds, judged by their lengths, form chains and separate C₇H₁₃N₂ groups, and the shortest contact between those is H–H at 2.28 Å. That joins two of one kind of part, and not parts of different kinds. Between atoms other than H it is C–Cl at 3.26 Å.", "The formation energy is relative to N₂ molecules, H₂ molecules, solid Hg, graphite and Cl₂ molecules.", "No moments survive from a start with parallel spins.", "The band gap is indirect, from the zone-boundary point k = (1, 0, 0) to Γ. The least direct gap lies at Γ. Here k is in the reciprocal axes of the conventional cell."]}, "run_times": {"relaxation_and_ground_state": ["The learned potential PET-MAD, first guess at the structure, which DFT may not use (52 atoms): 20 s on 4 vCPUs (Intel Xeon).", "r²SCAN+rVV10 single point, 3 runs (52 atoms): from 10 s (12 k-points) to 24 s (18 k-points, spin-polarised) on 16 vCPUs (AMD EPYC), summing to 53 s.", "r²SCAN+rVV10 relaxation, 3 runs (52 atoms): from 22 s (60 k-points, 2 steps) to 49 s (18 k-points, 13 steps) on 16 vCPUs, summing to 1.9 min.", "r²SCAN+rVV10 single point with band energies, 3 runs (52 atoms, 24 k-points): from 19 s (bands at 17 k-points) to 41 s (bands at 68 k-points) on 16 vCPUs (AMD EPYC), summing to 82 s.", "r²SCAN+rVV10+SOC single point with band energies (52 atoms, 12 k-points, bands at 11 k-points): 43 s on 16 vCPUs (AMD EPYC).", "Together these used 78 vCPU-minutes."]}}